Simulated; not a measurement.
{"formula": "Y2Pd3", "space_group": "Cmce", "property": "plasma frequency and Fermi velocity", "method": {"name": "r²SCAN", "program": "The DFT code and BoltzTraP2 26.3.1", "known_error": "In our tests on 28 metals, its plasma frequencies missed the measured ones by 13% in the median and were mostly too high, most of all in the magnets Fe and FeSn, at 1.7 and 2.6 times the measured."}, "notes": ["BoltzTraP2 interpolated the bands from 464 irreducible k-points. The sums over the Fermi surface are at 300 K, without spin–orbit coupling. The plasma frequency is Drude's, unscreened. All electrons are taken to have one mean free path λ, which isn't calculated. Correlations that make electrons heavier are left out."], "values": {"plasma_frequency_eV": 3.08, "rms_fermi_velocity_1e5_m_per_s": 3.92, "resistivity_times_mean_free_path_1e-16_ohm_m2": 22.3, "lowest_plasma_frequency_eV": 2.9, "highest_plasma_frequency_eV": 3.26, "resistivity_times_mean_free_path_along_best_axis_1e-16_ohm_m2": 20.8, "resistivity_times_mean_free_path_along_worst_axis_1e-16_ohm_m2": 25.4}, "structure": {"cell": {"a": 5.537, "b": 9.011, "c": 8.284}, "sites": [["Y", "8f", 0, 0.1583, 0.4033], ["Pd", "4a", 0, 0, 0], ["Pd", "8e", 0.25, 0.3946, 0.25]], "relaxed_in": "r²SCAN", "starting_structure": "a guess, made by putting other elements into a structure that a learned potential had relaxed, and scaling its cell"}, "ground_state": {"method": "r²SCAN", "program": "dft", "energy_above_hull_meV_per_atom": 110, "magnetic_order": "none"}, "notes_on_the_results": {"notes": ["The plasma frequency is 3.26 eV along a, 3.06 along c and 2.90 along b, with a root mean square of 3.08.", "The resistivity times λ is 20.8 × 10⁻¹⁶ Ω m² along c, 21.1 along a and 25.4 along b, with a harmonic mean of 22.3.", "The remaining notes are on the crystal's structure and ground state.", "Another structure of this formula, one from Alexandria in space group Immm, lies 60 meV per atom below the crystal."]}, "run_times": {"this_property": ["r²SCAN single point with band energies, 5 runs (10 atoms, 240 k-points): from 7 s (bands at 78 k-points) to 25 s (bands at 464 k-points) on 16 vCPUs (AMD EPYC), summing to 69 s.", "BoltzTraP2, band interpolation and Boltzmann transport, 3 runs (10 atoms, 6 bands): from 3 s (177 irreducible k-points) to 4 s (464 irreducible k-points) on 4 vCPUs, summing to 11 s.", "Together these used 19 vCPU-minutes."]}}